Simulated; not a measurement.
{"formula": "Ba2CmO4", "space_group": "Pbam", "property": "orbital make-up of the electronic states", "method": {"name": "r²SCAN, with Löwdin's projections of the states", "program": "our DFT code", "known_error": "In our tests on 61 crystals, our DFT code and VASP agreed within 0.05 eV on a centre and 1 point on a share nine times in ten, but another choice of orbitals often changes a share by 10 to 60% of itself, and typically moves a centre by 0.1 eV, or by 0.3 for an early metal's d and 0.7 for a metal's p."}, "notes": ["Our DFT code projects the states on free atoms' orbitals, made orthogonal by Löwdin's method, and our own script averages over energy, so counts and shares are approximate.", "A shell's centre is the mean energy of the middle 80% of its filled states, over all its element's atoms, and its marks are the means around their 10% and 90% points. Its count includes its share of the bonds, so a formally empty shell has one too.", "What a shell has below the lowest energy that is counted, as in the 2s bands of N, O and F, is left out, so its count can be short.", "Energies are from the valence-band top, and states are counted down to −12 eV, or −17 for Ba 5p. A shell may have gaps between its marks, so its centre is a mean and needn't be a level. Weight in a distant band can pull a mark far out, and the centre too.", "In reality the 5f states of Cm are much changed by spin–orbit coupling and by correlation, which are left out, so their figures are only a rough guide.", "The shares of the highest filled and the lowest empty state are means over any states that are degenerate with them. Those within 0.3 eV can differ, since a flatter band nearby can outweigh that state.", "The rest of the states lies in shells that aren't named, such as most elements' outer s, or in no orbital, as between the atoms. Most metals' empty p shells aren't projected on, so their neighbours' counts and shares take in part of that weight.", "The empty d shell of Ba is projected on for the shares, and not for the counts.", "The d shells of Ba and Cm are wide enough to take in part of the neighbours' states, so their weight in the filled states can be too high.", "These states are calculated without spin–orbit coupling, which would split Ba 5p.", "The remaining notes are on the crystal's structure and ground state.", "Nearly all the compounds of Cm from which the hull is built are copies of like elements' compounds, so a missing competing phase is likelier than usual.", "A partly filled 5f shell has several states in r²SCAN, and a calculation can end in one that is up to 0.1 eV per atom above the lowest, with another gap and another ranking of the magnetic orders.", "The ground state's moments on curium are the spins alone, without the orbital moments that spin–orbit coupling brings. The real moments on curium, and their order, may be quite different, or they may vanish.", "r²SCAN puts the filled 5f levels of curium too high and the empty ones too low, so the real gap may be much wider than r²SCAN's, as it was by 1.5 to 2 eV in our tests of three dioxides.", "r²SCAN can choose the wrong magnetic order, or give one to a crystal that really has none."], "values": {"filled_shells": {"Ba 5p": {"electrons_per_atom": 5.9, "centre_eV": -11.5, "lower_mark_eV": -12.1, "upper_mark_eV": -10.4}, "Cm 6d": {"electrons_per_atom": 1.4, "centre_eV": -2.76, "lower_mark_eV": -4.4, "upper_mark_eV": -1.7}, "Cm 5f": {"electrons_per_atom": 6.9, "centre_eV": -1.79, "lower_mark_eV": -3.1, "upper_mark_eV": -0.6}, "O 2p": {"electrons_per_atom": 5.0, "centre_eV": -2.24, "lower_mark_eV": -3.4, "upper_mark_eV": -0.9}}, "shares_within_0.3_eV_of_the_valence_band_top_percent": {"O 2p": 52, "Cm 5f": 40, "Ba 5d": 4, "the rest": 4}, "shares_within_0.3_eV_of_the_conduction_band_bottom_percent": {"O 2p": 46, "Cm 5f": 44, "Ba 5d": 4, "the rest": 6}, "shares_of_the_highest_filled_state_percent": {"O 2p": 58, "Cm 5f": 37, "Ba 5d": 2, "the rest": 3}, "shares_of_the_lowest_empty_state_percent": {"Cm 5f": 47, "O 2p": 41, "Ba 5d": 6, "the rest": 6}}, "structure": {"cell": {"a": 6.491, "b": 10.661, "c": 3.711}, "sites": [["Ba", "4g", 0.0654, 0.3247, 0], ["Cm", "2b", 0, 0, 0.5], ["O", "4g", 0.2191, 0.0472, 0], ["O", "4h", 0.1291, 0.8193, 0.5]], "relaxed_in": "r²SCAN", "starting_structure": "a guess, made by putting other elements into another crystal's structure, with its cell estimated from like compounds, by learned potentials and a fit to DFT's volumes"}, "ground_state": {"method": "r²SCAN", "program": "our DFT code", "energy_above_hull_meV_per_atom": 20, "magnetic_order": "antiferromagnetic"}, "notes_on_the_results": {"notes": ["The highest energy at which Ba 5p holds most of the states is −10.84 eV, and the next band begins 6.80 eV above that."]}, "run_times": {"this_property": ["Our DFT code, r²SCAN single point with density of states, 2 runs (28 atoms, 60 k-points, 432-point k-mesh for the density of states, spin-polarised): 2.4 to 2.9 min each on 16 vCPUs (Intel Xeon).", "Of these, the runs added for the analysis of the shells (methods run: r²SCAN) used 38 vCPU-minutes.", "Of these, the runs added for the analysis of the band edges (methods run: r²SCAN) used 46 vCPU-minutes.", "A calculation may also rest on runs that weren't added for it."]}}